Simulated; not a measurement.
{"fragment": "CH2CNCCH2", "formula": "C4H4N", "face": "CoSi₂(110)", "about": "Part of a network of reactions for the thermal atomic layer deposition of CoSi2 on itself. The slab was cut from the crystal at rev-vdW-DF2's lattice (a = 5.349 Å), and is 7.6 Å thick, with its lowest 60% of atoms held and Co and Si outermost. In rev-vdW-DF2 its surface energy is 16% above that of the lowest face that was tried, (111), at chemical potentials midway between those of the film's equilibria with its two neighbouring solids. In rev-vdW-DF2's tests of this slab with Cl, CO and an adatom, a finer k-mesh than the energies' moved an energy of adsorption by up to 0.03 eV (1.8%), a wider cell (where the site was the same) by 0.02 eV (1.3%), and more held layers by 0.03 eV (1.8%), where the percentages are of those energies' mean size.", "method": "Plane-wave PAW DFT. rev-vdW-DF2 made the structures and vibrations, from starts that learned potentials proposed, and r²SCAN+rVV10, optB88-vdW and RPBE are single points on those structures. optB88-vdW is close kin to rev-vdW-DF2, so their agreement shows little, and RPBE has no dispersion, so it binds large fragments too weakly. A star marks what is adsorbed. Each fragment is alone in its cell on a clean face, where a film that grows is crowded and rough. Energies are electronic, with no zero-point energy unless they say so. The slab is Co30Si60, with its lowest 54 atoms held, in a cell of 1.21 nm² by 22.5 Å, with a dipole correction. Its k-mesh is 2×2 shifted for structures and 3×3 shifted for energies, which are extrapolated from a Gaussian smearing of 0.2 eV. Each energy had a search for lower electronic states. rev-vdW-DF2's also tested for a magnet, and the other methods have spin only where it found one. Free molecules and solids were relaxed in rev-vdW-DF2 too, in cells and meshes of their own, and each method has one cutoff for them and the slab. Atoms count as bonded within 1.22 times the sum of their covalent radii plus 0.1 Å, and hollows of different stacking aren't told apart. Wavenumbers are with the slab held still, so by the reduced mass the stretch of a bond to one of its atoms is too low, by up to about half where that atom is much the lighter.", "search": "The learned potential PET-MAD relaxed 112 starts, which were made by docking it at random sites. It then tried 96 changes to the lowest. Another learned potential relaxed 144 more starts. DFT relaxed 3 of the proposed structures.", "known_errors": ["Against 9 binding energies of H, O and small molecules on Ru, Rh and Ir, derived from measurements, the mean absolute error was 0.33 eV (29% of the mean size) in rev-vdW-DF2, 0.49 (43%) in r²SCAN+rVV10, 0.33 (29%) in optB88-vdW and 0.29 (25%) in RPBE. In rev-vdW-DF2, all of them were too strong. RPBE's error is mostly that of NH₃ and two alkanes, which it binds too weakly or not at all. In rev-vdW-DF2, 7 differences between them of over 0.2 eV (0.61 on average) were 25% off, and 100% had the right sign. So rev-vdW-DF2 missed our pass mark (0.2 eV and 25%, with differences under 50% off and 85% right in sign). Trends between faces are barely tested. No measured case had a halogen, a precursor or a large ligand, or was on Mo or a compound.", "A random 75 early fragments were searched again, about three times as hard and from another seed. In rev-vdW-DF2 that found a state over 0.1 eV lower (3% of a mean formation energy) in 6 of them, by at most 0.8 eV. The larger ones among them had had about 50 to 65 starts on PET-MAD, where later ones have 112."], "first_starts_that_became_something_else_on_PET-MAD": {"cyclo[C(CH2)CH2CN]*": 1, "cyclo[C(CH2)C(CH2)N]*": 1, "CH2CN* + CH2C*": 1, "CH2CC(CH2)N*": 1}, "formation_energy_eV": {"reaction": "4 CH4(g) + NH3(g) → CH2CNCCH2* + 7.5 H2(g)", "rev-vdW-DF2": 4.47, "r²SCAN+rVV10": 4.92, "optB88-vdW": 4.48, "RPBE": 6.25, "range": "1.78 eV, 35% of their mean size (0.45 eV without RPBE)", "signs": "agree"}, "in_rev-vdW-DF2": {"bonded": "C to 1 Co (×2); C to 1 Si; N to 1 Si; C to 1 Co and 1 Si", "bonds_to_the_slab_Å": {"C1–Co(s)": [2.15], "C4–Si(s)": [1.9], "N5–Si(s)": [1.84], "C6–Si(s)": [1.93], "C6–Co(s)": [2.05], "C7–Co(s)": [2.15]}, "own_bonds_Å": {"C1–H2": 1.09, "C1–H3": 1.09, "C1–C4": 1.41, "C4–N5": 1.36, "N5–C6": 1.45, "C6–C7": 1.4, "C7–H8": 1.09, "C7–H9": 1.09}, "bader_charge_e": -2.08, "bader_charges_e": {"C1": -0.16, "H2": 0.06, "H3": 0.04, "C4": -0.18, "N5": -1.4, "C6": -0.41, "C7": -0.12, "H8": 0.05, "H9": 0.05}, "work_function_eV": {"clean": 5.09, "with_it": 4.69}, "d_band_centre_of_the_bonded_atoms_when_clean_eV": -1.17, "largest_move_of_a_slab_atom_Å": 0.24, "poses_and_their_eV_above_it_on_the_structures_mesh": [["C to 1 Co (×2); C to 1 Si; N to 1 Si; C to 1 Co and 1 Si", 0.0], ["C to 1 Co; C to 1 Co and 1 Si (×2); N to 1 Si; C to 1 Si", 0.39], ["C to 1 Co (×2); C to 1 Co and 1 Si (×2)", 0.57]], "structure_Å": "C1 0.00 0.00 2.06; H2 1.01 -0.13 2.46; H3 -0.64 0.66 2.66; C4 -0.57 -1.06 1.34; N5 -1.89 -1.34 1.16; C6 -3.06 -0.51 1.35; C7 -4.08 -1.02 2.17; H8 -4.89 -0.38 2.51; H9 -3.88 -1.91 2.77; Co(s) 0.76 0.52 0.12; Si(s) 0.41 -1.87 -0.07; Si(s) -2.35 -2.63 -0.08; Co(s) -4.40 -1.39 0.08; Si(s) -3.50 0.91 0.12"}, "run_times": ["a search for a fragment's poses with the learned potential PET-MAD (99 atoms): 756 s on 16 vCPUs (AMD EPYC).", "relaxations with a learned potential, and not DFT (99 atoms): 29 s on one shared H100.", "rev-vdW-DF2 relaxation of a slab, 4 runs (90 to 99 atoms): 25 to 272 s each on 16 vCPUs (AMD EPYC, Intel Xeon).", "rev-vdW-DF2 single point on a slab, with a search for lower electronic states, 3 runs (90 to 99 atoms): 28 to 1,103 s each on 16 vCPUs (AMD EPYC, Intel Xeon).", "r²SCAN+rVV10 single point on a slab, with a search for lower electronic states, 2 runs (90 to 99 atoms): 234 to 300 s each on 16 vCPUs (Intel Xeon).", "optB88-vdW single point on a slab, with a search for lower electronic states, 2 runs (90 to 99 atoms): 46 to 50 s each on 16 vCPUs (Intel Xeon).", "RPBE single point on a slab, with a search for lower electronic states, 2 runs (90 to 99 atoms): 50 to 52 s each on 16 vCPUs (AMD EPYC, Intel Xeon).", "rev-vdW-DF2 force constants of an adsorbate by finite differences in the DFT code, 2 runs (99 atoms): 391 to 830 s each on 16 vCPUs (Intel Xeon)."]}